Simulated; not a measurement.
{"material": "amorphous Y₀.₆Al₀.₄O₁.₅ on Si", "family": "amorphous insulators on silicon, germanium and other cubic channels", "design": {"channel": "Si", "host": "Y", "guest": "Al", "share": 0.4, "nitrogen": 0}, "what": "one periodic stack of amorphous Y₀.₆Al₀.₄O₁.₅ and Si(001), with two interfaces", "formula": "Al19Y29O88Si88", "method": "A stack is periodic, with two abrupt interfaces on Si(001), and has no native oxide, interlayer, hydrogen or fixed charge. The insulator has just enough extra anions to take the electrons of the faces' cut bonds. The insulator was melted and quenched between the faces by the learned potential PET-MAD, with every mass set to 25 u, under restraints that keep the channel whole, its back bonds free of anions, the anions apart and the film unpolarised. Then r²SCAN relaxed it for up to about eight steps at one k-point, with the channel's inner planes held, and lined up the two sides by the potentials at their atoms. The insulator's edges are medians over 6 cells of the glass alone, which PET-MAD quenched and r²SCAN relaxed. They are from PBE0 with 1/ε∞ of exact exchange, in one snapshot of PET-MAD's zero-point and 300 K vibrations. The channel's edges are HSE06's at r²SCAN's lattice, with the valence edge raised as spin–orbit coupling raises r²SCAN's. The code is our DFT code, but for the channel's lattice and spin–orbit shift and the glass's ε∞, which are VASP's.", "check_against_measurements": {"summary": "This method failed its check, against internal photoemission from one group on 12 channels and photoemission from seven groups on silicon. Between channels, a change in the insulator's conduction edge over the channel's valence edge was 0.68 eV off (root mean square), where 0.5 was allowed and predicting no change gives 0.70. A change of insulator was 0.69 eV off for electrons, against 0.64, and 0.87 for holes, against 0.92. Without silica, both were about twice as far off as predicting no change. Against internal photoemission, the conduction edges of insulators other than silica lay 0.5 eV too low on silicon, on average, and 0.5 eV too high on germanium. Barriers for holes were 0.7 eV too high on average, and Al₂O₃'s and HfO₂'s on silicon 0.9 to 2.3 eV too high. Nine of the alloy channels weren't compared, SiGe among them. The channel's gap, which the barrier for electrons subtracts, is unchecked, as are the density, the permittivity and the bonds.", "properties": {}}, "caveats": ["The potential feels no long-range field, and it sets where the ions near the interface end up, and so the interface's dipole. Melting eight pairs again in r²SCAN moved their mean barriers by up to 0.7 eV, and the standard errors leave that out.", "A stack has a gap if r²SCAN gives it over 0.3 eV at its one k-point. The others are averaged in, and the mean is unsound if they are the majority.", "By our own rule, a cell is partly crystallised if its cations' strongest Bragg peak is over half a perfect crystal's. Glassy ones have 0.15 to 0.4 of it, and some lie between.", "The hybrid's gaps of these glasses can miss those of real films by about 2 eV either way. Silica's is 9.9 eV against a measured 8.9 (Afanas'ev and Stesmans, 2000)."], "against_photoemission": "This very pair wasn't compared. In the check's Y₂O₃ on Si, the insulator's conduction edge over the channel's valence edge is 0.13 eV below the median of 2 series of measurements (whose values span 0.4 eV), and the barrier for holes is 0.14 eV below the median of 2 series of measurements (whose values span 0.8 eV). This design may miss by another amount.", "this_stack": {"electron_barrier_ev": 1.388, "hole_barrier_ev": 3.701, "r2scan_gap_at_one_k_point_ev": 1.265}, "mean_of_all_stacks": {"electron_barrier_ev": 1.752, "hole_barrier_ev": 3.337, "percent_with_a_gap": 100.0}, "partly_crystallised": false, "strongest_bragg_peak_of_the_cations": 0.265, "mean_atom_of_the_channel_faces": {"bonds_to_insulator_anions": 2.0, "bonds_to_insulator_cations": 0.0, "bonds_along_the_face": 0.0, "share_with_under_four_bonds": 0.0}, "largest_force_left_ev_angstrom": 0.108, "quench_ps": 13.8, "structure_from_learned_potential": {"lattice_angstrom": [[10.88, 0.0, 0.0], [0.0, 10.88, 0.0], [0.0, 0.0, 31.732]], "sites_fractional": [["Si", 0.9928, 0.9954, 0.4315], ["Si", 0.2846, 0.2702, 0.4257], ["Si", 0.0226, 0.5089, 0.4337], ["Si", 0.2319, 0.7181, 0.4331], ["Si", 0.5196, 0.0233, 0.4314], ["Si", 0.7358, 0.2329, 0.4249], ["Si", 0.4884, 0.4858, 0.4246], ["Si", 0.7793, 0.7892, 0.4317], ["Si", 0.1291, 0.3751, 0.3875], ["Si", 0.3805, 0.1219, 0.3848], ["Si", 0.1304, 0.8736, 0.3909], ["Si", 0.3722, 0.6254, 0.3853], ["Si", 0.6308, 0.378, 0.3837], ["Si", 0.8817, 0.1252, 0.3853], ["Si", 0.6274, 0.879, 0.388], ["Si", 0.879, 0.6277, 0.3916], ["Si", 0.0035, 0.253, 0.3435], ["Si", 0.2501, 0.9969, 0.3445], ["Si", 0.0029, 0.751, 0.3456], ["Si", 0.2497, 0.4996, 0.3424], ["Si", 0.5025, 0.2511, 0.342], ["Si", 0.7507, 0.0016, 0.343], ["Si", 0.5018, 0.7527, 0.3444], ["Si", 0.7573, 0.5067, 0.3442], ["Si", 0.125, 0.125, 0.3], ["Si", 0.375, 0.375, 0.3], ["Si", 0.125, 0.625, 0.3], ["Si", 0.375, 0.875, 0.3], ["Si", 0.625, 0.125, 0.3], ["Si", 0.875, 0.375, 0.3], ["Si", 0.625, 0.625, 0.3], ["Si", 0.875, 0.875, 0.3], ["Si", 0.0, 0.0, 0.2571], ["Si", 0.25, 0.25, 0.2571], ["Si", 0.0, 0.5, 0.2571], ["Si", 0.25, 0.75, 0.2571], ["Si", 0.5, 0.0, 0.2571], ["Si", 0.75, 0.25, 0.2571], ["Si", 0.5, 0.5, 0.2571], ["Si", 0.75, 0.75, 0.2571], ["Si", 0.125, 0.375, 0.2143], ["Si", 0.375, 0.125, 0.2143], ["Si", 0.125, 0.875, 0.2143], ["Si", 0.375, 0.625, 0.2143], ["Si", 0.625, 0.375, 0.2143], ["Si", 0.875, 0.125, 0.2143], ["Si", 0.625, 0.875, 0.2143], ["Si", 0.875, 0.625, 0.2143], ["Si", 0.0, 0.25, 0.1714], ["Si", 0.25, 0.0, 0.1714], ["Si", 0.0, 0.75, 0.1714], ["Si", 0.25, 0.5, 0.1714], ["Si", 0.5, 0.25, 0.1714], ["Si", 0.75, 0.0, 0.1714], ["Si", 0.5, 0.75, 0.1714], ["Si", 0.75, 0.5, 0.1714], ["Si", 0.125, 0.125, 0.1286], ["Si", 0.375, 0.375, 0.1286], ["Si", 0.125, 0.625, 0.1286], ["Si", 0.375, 0.875, 0.1286], ["Si", 0.625, 0.125, 0.1286], ["Si", 0.875, 0.375, 0.1286], ["Si", 0.625, 0.625, 0.1286], ["Si", 0.875, 0.875, 0.1286], ["Si", 0.9998, 0.0001, 0.0832], ["Si", 0.2479, 0.2537, 0.0845], ["Si", 0.9993, 0.5019, 0.0848], ["Si", 0.2502, 0.7531, 0.0858], ["Si", 0.4938, 0.0084, 0.0868], ["Si", 0.7485, 0.2515, 0.0871], ["Si", 0.5, 0.5015, 0.0834], ["Si", 0.7523, 0.749, 0.0844], ["Si", 0.1274, 0.3808, 0.041], ["Si", 0.373, 0.1333, 0.0403], ["Si", 0.1342, 0.879, 0.0397], ["Si", 0.3733, 0.6318, 0.0416], ["Si", 0.6329, 0.3755, 0.0415], ["Si", 0.8684, 0.1301, 0.0429], ["Si", 0.625, 0.8864, 0.0474], ["Si", 0.879, 0.6262, 0.0391], ["Si", 0.9886, 0.2613, 0.0014], ["Si", 0.2786, 0.987, 0.9942], ["Si", 0.0292, 0.734, 0.9987], ["Si", 0.2328, 0.5267, 0.9969], ["Si", 0.5197, 0.2412, 0.9982], ["Si", 0.7172, 0.0282, 0.001], ["Si", 0.4916, 0.7791, 0.0048], ["Si", 0.7824, 0.4701, 0.9974], ["Y", 0.0423, 0.142, 0.8981], ["Y", 0.4237, 0.644, 0.5171], ["O", 0.2966, 0.4781, 0.9541], ["O", 0.5045, 0.1644, 0.6618], ["O", 0.3084, 0.8561, 0.6401], ["O", 0.2697, 0.0384, 0.9453], ["Y", 0.3764, 0.123, 0.7104], ["Al", 0.9426, 0.4375, 0.7235], ["O", 0.4632, 0.8093, 0.8064], ["Al", 0.8683, 0.8801, 0.9306], ["Al", 0.2607, 0.4173, 0.8516], ["O", 0.5395, 0.8549, 0.8955], ["Y", 0.9136, 0.0406, 0.6008], ["Al", 0.6191, 0.6179, 0.5905], ["O", 0.3436, 0.3829, 0.6195], ["O", 0.9708, 0.2255, 0.6386], ["O", 0.4966, 0.6152, 0.6371], ["O", 0.0477, 0.0694, 0.4719], ["O", 0.4799, 0.3115, 0.737], ["Y", 0.1148, 0.25, 0.7907], ["O", 0.0129, 0.0542, 0.71], ["O", 0.0411, 0.1005, 0.825], ["Y", 0.4674, 0.9151, 0.5939], ["Y", 0.2225, 0.0602, 0.5175], ["Al", 0.3922, 0.5289, 0.6049], ["O", 0.0386, 0.3885, 0.5697], ["O", 0.1268, 0.6271, 0.9835], ["O", 0.7222, 0.7565, 0.4765], ["Al", 0.4303, 0.4392, 0.9283], ["O", 0.4814, 0.0064, 0.4801], ["Y", 0.2989, 0.9283, 0.7923], ["Y", 0.4445, 0.222, 0.8064], ["O", 0.9186, 0.3028, 0.8927], ["Y", 0.1112, 0.5319, 0.5299], ["Y", 0.6518, 0.231, 0.7029], ["O", 0.7366, 0.5895, 0.5457], ["O", 0.6795, 0.9331, 0.8171], ["O", 0.8881, 0.3655, 0.984], ["O", 0.522, 0.2892, 0.5174], ["Al", 0.5362, 0.9072, 0.8429], ["O", 0.6776, 0.3535, 0.6489], ["Y", 0.7617, 0.3547, 0.8046], ["O", 0.9048, 0.727, 0.8314], ["O", 0.7954, 0.864, 0.6032], ["O", 0.0603, 0.5408, 0.7411], ["O", 0.2955, 0.6244, 0.5733], ["Al", 0.8599, 0.0273, 0.7219], ["Al", 0.6643, 0.0695, 0.787], ["O", 0.2894, 0.6234, 0.7171], ["O", 0.7697, 0.9751, 0.9578], ["Y", 0.6702, 0.4304, 0.5137], ["O", 0.4373, 0.0382, 0.8513], ["Al", 0.6085, 0.7128, 0.915], ["O", 0.5606, 0.4986, 0.8039], ["Y", 0.8548, 0.3918, 0.6139], ["O", 0.4001, 0.8899, 0.983], ["Al", 0.7219, 0.8875, 0.6531], ["O", 0.5214, 0.4973, 0.568], ["O", 0.3161, 0.9209, 0.7239], ["Y", 0.1502, 0.9234, 0.6821], ["O", 0.2014, 0.1509, 0.6682], ["O", 0.9067, 0.5296, 0.8863], ["O", 0.1224, 0.6183, 0.4492], ["O", 0.1262, 0.6456, 0.6453], ["O", 0.7817, 0.0287, 0.6727], ["Y", 0.9369, 0.227, 0.5175], ["O", 0.2951, 0.9121, 0.554], ["O", 0.5755, 0.7248, 0.9685], ["O", 0.5972, 0.1142, 0.9807], ["O", 0.6666, 0.6484, 0.8568], ["Al", 0.8259, 0.6627, 0.873], ["O", 0.7322, 0.4921, 0.9499], ["O", 0.2813, 0.1331, 0.776], ["O", 0.8265, 0.0595, 0.5366], ["Al", 0.0158, 0.4161, 0.8645], ["O", 0.6425, 0.2024, 0.8177], ["Y", 0.7995, 0.7702, 0.5383], ["O", 0.7511, 0.5934, 0.6232], ["O", 0.1452, 0.531, 0.8543], ["O", 0.0706, 0.1244, 0.5607], ["Al", 0.0518, 0.1933, 0.6856], ["O", 0.2968, 0.4628, 0.5129], ["Y", 0.5195, 0.2693, 0.6043], ["Y", 0.7064, 0.5549, 0.6898], ["Al", 0.3601, 0.3145, 0.5128], ["Al", 0.807, 0.4131, 0.9088], ["O", 0.2934, 0.3858, 0.7981], ["Al", 0.8849, 0.762, 0.7285], ["Y", 0.4139, 0.4928, 0.7524], ["O", 0.2676, 0.2248, 0.4747], ["O", 0.8627, 0.8993, 0.7554], ["Y", 0.6412, 0.701, 0.7884], ["O", 0.1493, 0.3027, 0.8643], ["O", 0.7754, 0.3059, 0.5574], ["O", 0.1295, 0.8269, 0.8037], ["O", 0.635, 0.1247, 0.4381], ["O", 0.8895, 0.8897, 0.4442], ["O", 0.9835, 0.8085, 0.9584], ["O", 0.4094, 0.397, 0.873], ["Y", 0.9497, 0.9255, 0.8222], ["O", 0.9366, 0.9668, 0.8902], ["O", 0.7816, 0.3937, 0.7347], ["Y", 0.6357, 0.1163, 0.5161], ["O", 0.3917, 0.3736, 0.435], ["O", 0.4814, 0.3022, 0.953], ["O", 0.5574, 0.0846, 0.5764], ["O", 0.9919, 0.4424, 0.479], ["O", 0.0397, 0.7646, 0.7107], ["O", 0.5513, 0.6371, 0.7291], ["Y", 0.46, 0.0203, 0.9248], ["Y", 0.4273, 0.7572, 0.687], ["O", 0.0005, 0.6977, 0.5604], ["O", 0.0476, 0.1842, 0.9639], ["Y", 0.1845, 0.7845, 0.5909], ["O", 0.3103, 0.2137, 0.5547], ["O", 0.7966, 0.7685, 0.682], ["O", 0.5391, 0.5374, 0.4697], ["O", 0.6918, 0.4016, 0.8698], ["O", 0.7748, 0.7559, 0.9141], ["O", 0.0391, 0.8975, 0.6249], ["O", 0.5612, 0.754, 0.5625], ["O", 0.5296, 0.0769, 0.7564], ["O", 0.7802, 0.1322, 0.7534], ["O", 0.9124, 0.5054, 0.6732], ["Y", 0.0621, 0.6362, 0.8036], ["Al", 0.1348, 0.6279, 0.7005], ["O", 0.8077, 0.6409, 0.7524], ["Y", 0.176, 0.2658, 0.6024], ["O", 0.7739, 0.2783, 0.4725], ["Y", 0.9332, 0.7003, 0.6321], ["O", 0.3026, 0.7494, 0.4762], ["O", 0.5163, 0.5684, 0.909], ["Al", 0.5699, 0.5042, 0.8603], ["O", 0.5653, 0.8731, 0.6547], ["O", 0.0329, 0.3006, 0.7255], ["O", 0.963, 0.3979, 0.8106]]}, "structure_after_r2scan": {"lattice_angstrom": [[10.88, 0.0, 0.0], [0.0, 10.88, 0.0], [0.0, 0.0, 31.732]], "sites_fractional": [["Si", 0.9835, 0.9873, 0.4309], ["Si", 0.2793, 0.2626, 0.4245], ["Si", 0.0169, 0.5032, 0.4314], ["Si", 0.2242, 0.7129, 0.4328], ["Si", 0.5167, 0.0156, 0.4299], ["Si", 0.7301, 0.2267, 0.4245], ["Si", 0.4801, 0.4784, 0.4247], ["Si", 0.7762, 0.7788, 0.4286], ["Si", 0.126, 0.37, 0.3869], ["Si", 0.3782, 0.1167, 0.3841], ["Si", 0.1265, 0.8702, 0.3909], ["Si", 0.368, 0.6219, 0.3858], ["Si", 0.6273, 0.3753, 0.3843], ["Si", 0.8774, 0.1213, 0.3851], ["Si", 0.625, 0.8738, 0.3871], ["Si", 0.8774, 0.6226, 0.3893], ["Si", 0.0002, 0.2492, 0.3431], ["Si", 0.2468, 0.9937, 0.3439], ["Si", 0.0012, 0.7487, 0.3447], ["Si", 0.2473, 0.4966, 0.3422], ["Si", 0.5002, 0.2485, 0.342], ["Si", 0.7474, 0.9986, 0.3425], ["Si", 0.4985, 0.7488, 0.3441], ["Si", 0.7534, 0.5029, 0.3435], ["Si", 0.125, 0.125, 0.3], ["Si", 0.375, 0.375, 0.3], ["Si", 0.125, 0.625, 0.3], ["Si", 0.375, 0.875, 0.3], ["Si", 0.625, 0.125, 0.3], ["Si", 0.875, 0.375, 0.3], ["Si", 0.625, 0.625, 0.3], ["Si", 0.875, 0.875, 0.3], ["Si", 0.0, 0.0, 0.2571], ["Si", 0.25, 0.25, 0.2571], ["Si", 0.0, 0.5, 0.2571], ["Si", 0.25, 0.75, 0.2571], ["Si", 0.5, 0.0, 0.2571], ["Si", 0.75, 0.25, 0.2571], ["Si", 0.5, 0.5, 0.2571], ["Si", 0.75, 0.75, 0.2571], ["Si", 0.125, 0.375, 0.2143], ["Si", 0.375, 0.125, 0.2143], ["Si", 0.125, 0.875, 0.2143], ["Si", 0.375, 0.625, 0.2143], ["Si", 0.625, 0.375, 0.2143], ["Si", 0.875, 0.125, 0.2143], ["Si", 0.625, 0.875, 0.2143], ["Si", 0.875, 0.625, 0.2143], ["Si", 0.0, 0.25, 0.1714], ["Si", 0.25, 0.0, 0.1714], ["Si", 0.0, 0.75, 0.1714], ["Si", 0.25, 0.5, 0.1714], ["Si", 0.5, 0.25, 0.1714], ["Si", 0.75, 0.0, 0.1714], ["Si", 0.5, 0.75, 0.1714], ["Si", 0.75, 0.5, 0.1714], ["Si", 0.125, 0.125, 0.1286], ["Si", 0.375, 0.375, 0.1286], ["Si", 0.125, 0.625, 0.1286], ["Si", 0.375, 0.875, 0.1286], ["Si", 0.625, 0.125, 0.1286], ["Si", 0.875, 0.375, 0.1286], ["Si", 0.625, 0.625, 0.1286], ["Si", 0.875, 0.875, 0.1286], ["Si", 0.9987, 0.0001, 0.0836], ["Si", 0.2479, 0.2536, 0.0849], ["Si", 0.9982, 0.5012, 0.0847], ["Si", 0.249, 0.7534, 0.0858], ["Si", 0.4944, 0.0083, 0.087], ["Si", 0.7484, 0.2506, 0.0868], ["Si", 0.4989, 0.5016, 0.084], ["Si", 0.7517, 0.7495, 0.0849], ["Si", 0.1257, 0.3777, 0.0414], ["Si", 0.3722, 0.1324, 0.041], ["Si", 0.1297, 0.878, 0.0399], ["Si", 0.3716, 0.6301, 0.042], ["Si", 0.6295, 0.3754, 0.042], ["Si", 0.8672, 0.127, 0.0426], ["Si", 0.6245, 0.8854, 0.0475], ["Si", 0.8742, 0.6253, 0.0394], ["Si", 0.9865, 0.2591, 0.0014], ["Si", 0.2781, 0.9842, 0.9964], ["Si", 0.0227, 0.7332, 0.9992], ["Si", 0.2267, 0.527, 0.9987], ["Si", 0.5166, 0.2415, 0.9985], ["Si", 0.7148, 0.0269, 0.0008], ["Si", 0.4902, 0.7773, 0.0059], ["Si", 0.779, 0.4676, 0.998], ["Y", 0.015, 0.142, 0.8962], ["Y", 0.4052, 0.6303, 0.5165], ["O", 0.2871, 0.4765, 0.9556], ["O", 0.4799, 0.1482, 0.6603], ["O", 0.2893, 0.8436, 0.6384], ["O", 0.2679, 0.0356, 0.9476], ["Y", 0.3473, 0.1107, 0.7079], ["Al", 0.9212, 0.4164, 0.7204], ["O", 0.448, 0.8095, 0.8068], ["Al", 0.8576, 0.873, 0.9295], ["Al", 0.2391, 0.414, 0.8507], ["O", 0.526, 0.8544, 0.8952], ["Y", 0.8939, 0.0206, 0.5994], ["Al", 0.6016, 0.603, 0.588], ["O", 0.3221, 0.3668, 0.6187], ["O", 0.9474, 0.2053, 0.6365], ["O", 0.4762, 0.5956, 0.6377], ["O", 0.0341, 0.06, 0.4726], ["O", 0.4524, 0.3029, 0.7342], ["Y", 0.0911, 0.2468, 0.7885], ["O", 0.9904, 0.0278, 0.7068], ["O", 0.0103, 0.1027, 0.8227], ["Y", 0.4491, 0.9025, 0.5923], ["Y", 0.2093, 0.0478, 0.5158], ["Al", 0.3743, 0.5115, 0.6039], ["O", 0.0198, 0.368, 0.5669], ["O", 0.1219, 0.6273, 0.9846], ["O", 0.7175, 0.7341, 0.4723], ["Al", 0.4183, 0.4385, 0.9289], ["O", 0.4787, 0.9941, 0.4787], ["Y", 0.2831, 0.9233, 0.79], ["Y", 0.4229, 0.2134, 0.8041], ["O", 0.8957, 0.3027, 0.8921], ["Y", 0.0975, 0.5136, 0.5281], ["Y", 0.6213, 0.2242, 0.7024], ["O", 0.7179, 0.5802, 0.544], ["O", 0.6637, 0.9381, 0.8167], ["O", 0.8883, 0.3675, 0.9872], ["O", 0.5082, 0.2763, 0.5175], ["Al", 0.5218, 0.9089, 0.8429], ["O", 0.6546, 0.3368, 0.647], ["Y", 0.7341, 0.3717, 0.8022], ["O", 0.8861, 0.724, 0.8266], ["O", 0.7781, 0.8344, 0.5982], ["O", 0.0423, 0.5116, 0.7401], ["O", 0.2742, 0.608, 0.5738], ["Al", 0.8342, 0.003, 0.7155], ["Al", 0.6423, 0.0644, 0.7824], ["O", 0.2662, 0.6148, 0.7188], ["O", 0.7637, 0.9724, 0.9571], ["Y", 0.6564, 0.4176, 0.5122], ["O", 0.4275, 0.0425, 0.852], ["Al", 0.5947, 0.7133, 0.9149], ["O", 0.5368, 0.498, 0.8028], ["Y", 0.8311, 0.3697, 0.6128], ["O", 0.3982, 0.8876, 0.9848], ["Al", 0.7062, 0.8602, 0.6479], ["O", 0.5046, 0.4798, 0.568], ["O", 0.2935, 0.9085, 0.7219], ["Y", 0.1254, 0.8903, 0.6818], ["O", 0.1784, 0.1368, 0.666], ["O", 0.8805, 0.5261, 0.8806], ["O", 0.1151, 0.6121, 0.4482], ["O", 0.1043, 0.6523, 0.6494], ["O", 0.7716, 0.0004, 0.6641], ["Y", 0.9248, 0.2112, 0.5171], ["O", 0.2783, 0.9013, 0.5533], ["O", 0.5726, 0.7245, 0.9688], ["O", 0.5973, 0.1168, 0.9811], ["O", 0.6475, 0.6456, 0.8536], ["Al", 0.8063, 0.6629, 0.8684], ["O", 0.725, 0.4851, 0.9506], ["O", 0.2563, 0.1251, 0.7748], ["O", 0.8135, 0.0437, 0.5355], ["Al", 0.9918, 0.4125, 0.861], ["O", 0.6264, 0.209, 0.8072], ["Y", 0.797, 0.7532, 0.5325], ["O", 0.73, 0.5704, 0.6214], ["O", 0.1215, 0.5267, 0.8493], ["O", 0.0577, 0.1052, 0.5602], ["Al", 0.0275, 0.169, 0.6834], ["O", 0.2828, 0.4476, 0.5131], ["Y", 0.4983, 0.2534, 0.6017], ["Y", 0.6835, 0.54, 0.6874], ["Al", 0.3473, 0.3004, 0.5115], ["Al", 0.7831, 0.4126, 0.9059], ["O", 0.2773, 0.3763, 0.7979], ["Al", 0.8596, 0.7418, 0.728], ["Y", 0.3922, 0.4839, 0.7513], ["O", 0.2574, 0.2121, 0.4731], ["O", 0.8287, 0.8813, 0.752], ["Y", 0.6171, 0.6996, 0.7859], ["O", 0.1261, 0.3002, 0.8626], ["O", 0.7548, 0.287, 0.5565], ["O", 0.112, 0.8297, 0.8039], ["O", 0.6298, 0.1187, 0.438], ["O", 0.8825, 0.8803, 0.4451], ["O", 0.971, 0.8021, 0.9585], ["O", 0.3881, 0.4039, 0.8733], ["Y", 0.9279, 0.9242, 0.8196], ["O", 0.9231, 0.9582, 0.888], ["O", 0.7586, 0.3801, 0.7312], ["Y", 0.6247, 0.1056, 0.5155], ["O", 0.3856, 0.365, 0.4364], ["O", 0.4748, 0.3015, 0.9532], ["O", 0.5437, 0.0692, 0.5754], ["O", 0.9806, 0.4371, 0.4764], ["O", 0.0213, 0.7409, 0.7215], ["O", 0.5297, 0.6284, 0.7276], ["Y", 0.4524, 0.0222, 0.9257], ["Y", 0.4067, 0.7421, 0.6841], ["O", 0.9877, 0.6776, 0.5582], ["O", 0.0371, 0.1852, 0.9614], ["Y", 0.1674, 0.7732, 0.5885], ["O", 0.2969, 0.1997, 0.5537], ["O", 0.7839, 0.7456, 0.6787], ["O", 0.5257, 0.5279, 0.4709], ["O", 0.6634, 0.397, 0.8691], ["O", 0.7611, 0.7529, 0.911], ["O", 0.0177, 0.8768, 0.6232], ["O", 0.5305, 0.7352, 0.5625], ["O", 0.4972, 0.0636, 0.7573], ["O", 0.7481, 0.1087, 0.7432], ["O", 0.896, 0.4882, 0.6706], ["Y", 0.0463, 0.6396, 0.7984], ["Al", 0.1118, 0.6096, 0.7024], ["O", 0.7809, 0.6212, 0.7515], ["Y", 0.157, 0.2463, 0.6011], ["O", 0.7666, 0.2699, 0.4728], ["Y", 0.9127, 0.6766, 0.6269], ["O", 0.2878, 0.7435, 0.4775], ["O", 0.5044, 0.5691, 0.9096], ["Al", 0.5452, 0.5042, 0.8596], ["O", 0.5498, 0.8505, 0.6522], ["O", 0.0057, 0.2767, 0.7229], ["O", 0.9362, 0.3864, 0.8082]]}, "definitions": "The barrier for holes is the channel's valence edge less the insulator's, and that for electrons is the insulator's conduction edge less the channel's. By our own rule, the glass's valence edge passes over one filled level for every 20 anions, which in oxides usually puts it 0.2 to 0.7 eV under the highest, and with nitrogen can put it further. Its conduction edge passes over up to as many empty levels that are spread over fewer than ten atoms.", "run_times": ["r²SCAN and HSE06 on the channel's crystal in our DFT code (8 atoms): 26 s on 16 vCPUs (Intel Xeon).", "melt, quench and vibrations of the glass with PET-MAD, 6 runs (105 atoms): 1,989 to 2,184 s each on 4 vCPUs (AMD EPYC).", "r²SCAN relaxation of the glass in our DFT code, 6 runs (105 atoms): 94 to 702 s each on 16 vCPUs (AMD EPYC, Intel Xeon).", "levels of the glass in our DFT code, once with HSE06 and twice with dielectric-dependent PBE0, 6 runs (105 atoms): 182 to 399 s each on 16 vCPUs (AMD EPYC, Intel Xeon).", "melt and quench of the insulator on the channel with PET-MAD, 10 runs (224 atoms): 549 to 5,176 s each on 16 vCPUs (AMD EPYC, Intel Xeon).", "r²SCAN relaxation of the stack in our DFT code, 10 runs (224 atoms): 84 to 418 s each on 16 vCPUs (AMD EPYC, Intel Xeon)."]}